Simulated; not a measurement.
{"formula": "C12H18Fe3N4O18", "space_group": "P-1", "property": "relaxed structure and formation energy", "method": {"name": "r²SCAN+U+rVV10 (U = 2.5 eV on Fe)", "program": "dft", "known_error": "On molecular and organic crystals with hydrogen in our tests, none with a Hubbard U, it put 14 formation energies 0.1 eV per atom below their measured enthalpies, and made volumes 5% too small, on average. Its competing phases and elements may have used one too. Put on one zero, their energies agreed within 0.13 meV per atom in nine of ten, but about one magnetic run in fifty ended in another state."}, "notes": ["The hull is built from a list of measured and predicted phases of these elements, in the same method. Most of those were relaxed by a learned potential and then loosely by DFT, which in a few left the potential's cell as it was.", "The energies of the metals with a U, and of O₂, F₂ and Cl₂, each have a shift that is fitted to measured formation enthalpies.", "The formation energy leaves out zero-point energy, which matters with so much hydrogen.", "An organic compound can lie far above the hull and still keep, since its bonds change only over high barriers.", "The groups are judged by their atoms' distances, and leave out bonds to metals.", "A label such as N1 counts that element's sites, in the structure's order.", "The formation energy is relative to N₂ molecules, H₂ molecules, Fe's fitted energy, graphite and O₂'s fitted energy.", "Our list of phases has no other structure of this formula, so none was compared.", "In our tests on oxides, the gap in r²SCAN with a U missed measured ones by 0.5 eV on average, and was about as often too wide as too narrow.", "r²SCAN+U+rVV10 can choose the wrong magnetic order, or give one to a crystal that really has none."], "caution": "Some of these results are doubtful; see the notes after them.", "values": {"formation_energy_eV_per_atom": -0.894, "energy_above_hull_meV_per_atom": 109, "band_gap_eV": 1.03, "gap_is_direct": false, "least_direct_gap_eV": 1.04, "density_g_per_cm3": 2.24, "volume_Å3_per_atom": 9.09, "magnetic_order": "ferrimagnetic", "kind_of_order_is_decided_in_this_method": false, "net_moment_μB_per_formula_unit": 4.0, "covalent_groups_of_non_metals_per_formula_unit": {"C6HN2O5": 2, "H2O": 8}, "dimensions_of_bonding": 1, "is_polar": false, "nearest_neighbours_Å": {"H–O": 0.97, "H–C": 1.08, "C–O": 1.24, "N–C": 1.33, "Fe–O": 2.02}, "neighbours": {"N1 and N2": "2 C at 1.33 to 1.37 Å (118 to 119° apart) and 1 Fe at 2.16 to 2.20 Å", "H1, H3, H5, H7 and H9": "1 O at 0.98 Å, facing 1 O at 1.78 to 1.95 Å (O–H···O 145 to 170°)", "H2 and H6": "1 O at 0.98 Å, facing 1 O at 1.74 Å (O–H···O 169 to 171°)", "H4": "1 C at 1.08 Å", "H8": "1 O at 0.97 Å, facing 1 O at 2.05 Å (O–H···O 161°)", "Fe1": "4 O (2 at 2.06 and 2 at 2.24 Å) and 2 N at 2.16 Å [FeO₄N₂ octahedron, angles 74 to 106°]", "Fe2": "5 O at 2.02 to 2.19 Å and 1 N at 2.20 Å [FeO₅N octahedron, angles 76 to 98°]", "C1": "1 O at 1.26 Å and 2 N at 1.36 and 1.37 Å", "C2 and C3": "1 N at 1.33 Å and 2 C at 1.39 to 1.51 Å", "C4 and C5": "2 O at 1.24 to 1.27 Å (124 to 127° apart) and 1 C at 1.51 Å", "C6": "1 H at 1.08 Å and 2 C at 1.39 Å (C–C–C 116°)", "O1 and O3": "1 C at 1.26 Å and 1 Fe at 2.02 to 2.08 Å (C–O–Fe 117 to 146°)", "O2": "1 C at 1.27 Å and 2 Fe at 2.14 and 2.24 Å", "O4, O5 and O9": "2 H at 0.97 to 0.98 Å (105 to 109° apart) and 1 Fe at 2.06 to 2.19 Å", "O6 and O7": "1 C at 1.24 to 1.26 Å", "O8": "2 H at 0.98 Å (103° apart)"}, "shortest_distances_of_other_pairs_Å": {"Fe–Fe": 3.69}, "lowest_mixture_of_other_formulas": [{"formula": "(NH4)4(CO3)(HCO3)2·H2O", "space_group": "Fmm2", "share_of_atoms": 0.336, "formation_energy_eV_per_atom": -0.93, "structure_is_from": "the Materials Project"}, {"formula": "FeCO3", "space_group": "C2/c", "share_of_atoms": 0.273, "formation_energy_eV_per_atom": -1.604, "structure_is_from": "the Materials Project"}, {"formula": "NH4HCO3", "space_group": "Pccn", "share_of_atoms": 0.182, "formation_energy_eV_per_atom": -0.981, "structure_is_from": "the Materials Project"}, {"formula": "C", "share_of_atoms": 0.109}, {"formula": "NH4CH2O2N", "space_group": "Ibam", "share_of_atoms": 0.1, "formation_energy_eV_per_atom": -0.74, "structure_is_from": "the Materials Project"}], "energy_above_that_mixture_meV_per_atom": 109}, "structure": {"cell": {"a": 7.266, "b": 8.846, "c": 9.176, "alpha": 109.98, "beta": 109.73, "gamma": 97.98}, "sites": [["N", "2i", 0.1012, 0.1803, 0.2606], ["N", "2i", 0.1079, 0.2705, 0.5383], ["H", "2i", 0.2534, 0.6933, 0.2465], ["H", "2i", 0.3001, 0.8363, 0.4218], ["H", "2i", 0.2968, 0.8629, 0.9569], ["H", "2i", 0.3238, 0.5952, 0.4803], ["H", "2i", 0.3745, 0.9787, 0.1552], ["H", "2i", 0.3742, 0.8261, 0.681], ["H", "2i", 0.3297, -0.0147, 0.6646], ["H", "2i", 0.4776, 0.2646, 0.9767], ["H", "2i", 0.4727, 0.6406, 0.126], ["Fe", "1a", 0, 0, 0], ["Fe", "2i", 0.103, 0.2453, 0.7669], ["C", "2i", 0.0499, 0.1481, 0.3788], ["C", "2i", 0.196, 0.3374, 0.2973], ["C", "2i", 0.2009, 0.427, 0.5715], ["C", "2i", 0.2278, 0.3685, 0.1546], ["C", "2i", 0.2403, 0.556, 0.7453], ["C", "2i", 0.2501, 0.4686, 0.4541], ["O", "2i", 0.0621, 0.9951, 0.6619], ["O", "2i", 0.1336, 0.2477, 0.0078], ["O", "2i", 0.1819, 0.5036, 0.8383], ["O", "2i", 0.2155, 0.7931, 0.2989], ["O", "2i", 0.2828, 0.9603, 0.0399], ["O", "2i", 0.3269, 0.7074, 0.788], ["O", "2i", 0.3385, 0.508, 0.1898], ["O", "2i", 0.4147, 0.9117, 0.6432], ["O", "2i", 0.429, 0.265, 0.8646]], "relaxed_in": "r²SCAN+U+rVV10 (U = 2.5 eV on Fe)", "before_relaxation": {"source": "a measured one from the Crystallography Open Database", "space_group": "P-1", "cell": {"a": 7.505, "b": 9.049, "c": 9.245, "alpha": 111.49, "beta": 107.57, "gamma": 99.92}, "sites": [["N", "2i", 0.0951, 0.1796, 0.2601], ["N", "2i", 0.1061, 0.2699, 0.5402], ["H", "2i", 0.2195, 0.6984, 0.2391], ["H", "2i", 0.2347, 0.8166, 0.3887], ["H", "2i", 0.2715, 0.8705, 0.9746], ["H", "2i", 0.3104, 0.5774, 0.4841], ["H", "2i", 0.3528, 0.9858, 0.1407], ["H", "2i", 0.3649, 0.8505, 0.6617], ["H", "2i", 0.3893, 0.0038, 0.6672], ["H", "2i", 0.4733, 0.2707, 0.9484], ["H", "2i", 0.4996, 0.6592, 0.1499], ["Fe", "1a", 0, 0, 0], ["Fe", "2i", 0.111, 0.2463, 0.7718], ["C", "2i", 0.0474, 0.1466, 0.3782], ["C", "2i", 0.1912, 0.3374, 0.2995], ["C", "2i", 0.199, 0.4275, 0.5744], ["C", "2i", 0.2276, 0.366, 0.158], ["C", "2i", 0.2413, 0.5573, 0.7523], ["C", "2i", 0.2456, 0.4678, 0.4578], ["O", "2i", 0.0612, 0.9968, 0.662], ["O", "2i", 0.1385, 0.2424, 0.0107], ["O", "2i", 0.1916, 0.5039, 0.8464], ["O", "2i", 0.1977, 0.7854, 0.2862], ["O", "2i", 0.2726, 0.9585, 0.0451], ["O", "2i", 0.3202, 0.7074, 0.7921], ["O", "2i", 0.3366, 0.5041, 0.1949], ["O", "2i", 0.4157, 0.9165, 0.6328], ["O", "2i", 0.4253, 0.2664, 0.8541]]}}, "measured": ["Measured at 294 K: a = 7.505 Å, b = 9.049 Å, c = 9.245 Å, α = 111.49°, β = 107.57° and γ = 99.92° (Zhou et al., Dalton transactions, 2012; COD 7018861). The relaxed volume is 5.3% smaller. In the measured cell, the relaxed fractional coordinates put every atom but H within 0.14 Å of its measured place, and every H within 0.46 Å. A measured place of H is often rough, above all where it was found with X-rays, which hardly see H and put it too near the atom that it is bonded to."], "notes_on_the_results": {"notes": ["DFT reaches this structure both by itself and after a learned potential has taken the relaxation's first steps. No distortion of lower symmetry was looked for, except any that an order of spins or orbitals brings, so the crystal may be unstable against one.", "Its volume ends 5% smaller than in the measured structure from which it began. The calculation leaves out thermal and zero-point expansion.", "The strongest bonds, judged by their lengths, form chains and separate H₂O groups, and the shortest contact between those is H–O at 1.74 Å. Between atoms other than H it is O–O at 2.70 Å.", "The magnetic order is undecided, since the lowest states are too close to rank with confidence.", "Occupations of the d shells' natural orbitals, out of 1 for each spin, with U = 2.5 eV on Fe: Fe1, majority 1.00 × 3, 0.99 × 2 and minority 0.97, 0.13, 0.08, 0.03, 0.01; Fe2, majority 1.00 × 3, 0.99 × 2 and minority 0.94, 0.12, 0.08, 0.03, 0.02.", "The electrons with a U may settle in several states, and this is the lowest that a search found in this cell.", "The band gap is indirect, from the zone-boundary point k = (0.5, 0.5, −0.5) to the zone-boundary point k = (0, 0, 0.5). Both edges of the gap belong to the minority spin. The least direct gap within one spin lies at the zone-boundary point k = (0, 0, 0.5). Here k is in the reciprocal axes of the conventional cell."]}, "run_times": {"relaxation_and_ground_state": ["The learned potential PET-OMat, first guess at the structure, which DFT may not use (55 atoms): 32 s on 4 vCPUs (AMD EPYC).", "r²SCAN+U+rVV10 single point, 31 runs: from 12 s (55 atoms, 36 k-points, light settings) to 73 s (110 atoms, 18 k-points, spin-polarised, light settings) on 16 vCPUs (AMD EPYC), summing to 21 min.", "r²SCAN+U+rVV10 search for the lowest filling of the orbitals, 3 runs (55 atoms, 8 k-points, spin-polarised, light settings): 54 s to 5.0 min each on 16 vCPUs (AMD EPYC), summing to 8.9 min.", "r²SCAN+U+rVV10 relaxation, 7 runs (spin-polarised): from 51 s (55 atoms, 36 k-points, 2 steps) to 3.5 min (55 atoms, 3×3×3 k-mesh, 12 steps) on 16 vCPUs (AMD EPYC), summing to 13 min.", "r²SCAN+U+rVV10 single point with band energies, 2 runs (55 atoms, 80 k-points, spin-polarised): 60 s (bands at 21 k-points) and 85 s (bands at 93 k-points) on 16 vCPUs (AMD EPYC).", "Together these used 12 vCPU-hours."]}}